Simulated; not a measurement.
{"material": "amorphous SiO₂/largely crystalline HfO₂ with an oxide layer of 75% Ge and 25% Gd", "family": "dipole layers between amorphous silica and largely crystalline hafnia", "design": {"dopant": "Gd", "codopant": "Ge", "share": 75}, "added_cations_1e14_per_cm2": {"Gd": 1.81, "Ge": 5.44}, "method": "Learned potentials made this structure. NEP89 quenched the two films, and PET-MAD relaxed them, and then, with every mass set to 25 u, melted the middle of the stack at 5000 K, held it at 3200 K for 4.5 ps, cooled it to 1400 K in 9 ps and then to 100 K, and relaxed it. r²SCAN in VASP at 420 eV (PAW, Γ point, dipole correction) then relaxed it for up to 12 steps, towards 0.12 eV/Å. Atoms tagged 0 stayed where the potentials put them, and those tagged 2 moved as one body. A threshold shift is the vacuum step of a blank, which is the same stack with a layer of HfO₂, less this stack's. The learned potential is poor for open 4f shells, so it melted Y in place of Gd, and only the DFT relaxation tells the two apart. There Gd is trivalent, with its 4f electrons held in the core, so their levels are left out of the gap. Our DFT code has no PAW file of Eu, Gd or Yb with 4f in the core, so VASP calculated these cells. The undoped ones are our DFT code's.", "check_against_measurements": "This method missed its check: for six elements, differences between mean shifts were 0.32 V off, where 0.25 was allowed and predicting no change gives 0.44. That supports a large change's direction, and not its size. The other quantities are unchecked. Measured with Gd alone, in other stacks: about −0.35 V from a cap of unknown dose, though +0.11 V without the gate's silicon overlayer (Caraveo-Frescas et al., Applied Physics Letters, 2012). No measured shift was compared for Ge.", "limits": "There is no silicon channel, gate metal or fixed charge, and the layer was put at the interface by hand. The potentials have no explicit long-range electrostatics. PET-MAD's energies favour large dipoles more than r²SCAN's do, so it probably exaggerates differences between layers. The slab's free faces can set its gap. The melt's height is fixed by an assumed volume for each oxide, which the added thickness mostly repeats.", "note": "This is one small glass. Its step scatters from glass to glass by 0.6 to 1.2 V, depending on the layer, so only the mean of many is a prediction. A state's shares are of its weight inside VASP's PAW spheres, and another division would give other shares.", "zero_of_the_shifts": "The blank only adds HfO₂ to HfO₂, which should shift nothing, yet its vacuum step lies 0.26 ± 0.05 V from that of the stack with no layer, for an unknown cause. So the zero of these shifts is unsure by about that much, and those from the blank were mostly more negative than the measured ones. This layer's mean shift is negative from the blank and positive from the stack with no layer, so the calculation doesn't show which way it moves a threshold.", "threshold_shift_of_all_cells_V": {"mean": -0.176, "standard_error": 0.08, "cells": 125, "mean_from_the_stack_with_no_layer": 0.092}, "r2SCAN": {"vacuum_step_hafnia_less_silica_eV": 0.355, "slab_gap_eV": 2.882, "highest_filled_state_shares": {"Si": 0.0, "O": 0.93, "Hf": 0.07, "Gd": 0.0, "Ge": 0.0}, "lowest_empty_state_shares": {"Si": 0.03, "O": 0.31, "Hf": 0.34, "Gd": 0.19, "Ge": 0.13}, "threshold_shift_V": -1.596, "largest_force_left_eV_per_angstrom": 0.1, "dopants": {"Gd": {"effective_coordination_number": 5.19, "oxygen_bond_angstrom": 2.298, "share_of_its_oxygens_on_Si": 0.36, "share_of_its_oxygens_on_Hf": 0.64}, "Ge": {"effective_coordination_number": 4.29, "oxygen_bond_angstrom": 1.777, "share_of_its_oxygens_on_Si": 0.43, "share_of_its_oxygens_on_Hf": 0.52}}, "Si_O_Si_bridges": 38, "oxygens_on_one_Si": 20, "O_O_bonds": 0}, "structure_from_the_learned_potentials": {"cell_angstrom": [10.5, 10.5, 29.0], "elements": "Si Si O O O O Si Si O Si Si Si O O Si O O O O O Si Si Si O Si Si O O Si Si O Si O O O O O Si Si O O O O O O O O O O O Si O Si O O O Si O O O Si O O O O O O O O Si Si O O O O O Hf Hf Hf O O O Hf O O O O O Hf O Hf O Hf O O O O Hf O O Hf O Hf Hf Hf O O Hf Hf O Hf O O O O O Hf O O O O O Hf Hf Hf O Hf O Hf O O O O O O Hf O O O O O Hf O Hf Gd Gd O Ge Ge Ge O O O O O Ge O O Ge Ge O O O O O O O", "tags": "11101110100010000010101010011111000100001110011001001010010111100110010111211111121212222121212112221222111211222212111221212112221111222222112111111111111111111111111", "positions_angstrom": [[8.579, 2.443, 15.616], [8.108, 1.09, 9.14], [1.702, 5.735, 9.548], [2.651, 1.291, 7.166], [5.53, 5.562, 15.494], [2.375, 9.427, 13.584], [4.08, 0.614, 11.394], [8.625, 1.405, 6.056], [5.393, 3.529, 13.384], [2.862, 2.906, 7.096], [1.826, 6.92, 8.449], [10.411, 3.842, 6.007], [5.139, 7.971, 14.99], [6.499, 3.457, 7.33], [7.624, 4.631, 7.374], [4.256, 3.054, 6.175], [7.015, 5.874, 6.55], [8.949, 10.359, 5.634], [5.613, 0.183, 11.585], [7.37, 8.236, 5.508], [8.574, 8.406, 11.547], [3.783, 0.12, 7.203], [3.254, 3.242, 10.147], [3.461, 9.398, 6.172], [6.736, 0.2, 12.747], [7.291, 8.768, 8.714], [8.755, 1.414, 7.7], [3.91, 1.755, 10.241], [10.199, 6.448, 13.252], [8.175, 3.942, 10.165], [0.527, 0.727, 12.247], [4.494, 6.535, 14.6], [2.096, 7.242, 5.303], [6.136, 8.044, 7.824], [7.091, 1.838, 5.57], [5.618, 4.03, 17.915], [9.135, 4.276, 6.919], [0.604, 6.722, 5.79], [6.324, 7.329, 6.361], [3.176, 3.6, 8.555], [7.54, 1.611, 12.516], [7.789, 9.461, 12.552], [7.55, 2.488, 9.76], [7.843, 4.937, 8.938], [9.776, 2.42, 5.425], [7.676, 8.136, 10.196], [1.726, 8.286, 9.29], [1.421, 3.504, 6.59], [3.222, 7.095, 7.626], [7.511, 4.315, 11.633], [3.409, 7.758, 6.148], [8.639, 8.682, 7.755], [4.147, 4.443, 12.734], [4.869, 7.239, 5.639], [3.247, 9.753, 11.066], [10.0, 7.893, 5.525], [8.78, 8.806, 6.107], [1.235, 0.173, 9.752], [7.026, 10.352, 8.962], [3.558, 9.201, 19.39], [0.042, 0.042, 10.85], [4.561, 6.002, 13.068], [9.773, 4.056, 10.37], [5.224, 0.85, 6.979], [3.758, 9.966, 8.664], [4.735, 2.047, 15.872], [4.144, 4.23, 11.117], [0.204, 5.249, 5.17], [0.657, 6.54, 7.408], [2.495, 9.648, 9.64], [5.748, 2.313, 6.458], [9.249, 0.729, 10.212], [3.715, 6.041, 19.816], [8.917, 2.084, 19.126], [7.854, 2.43, 23.825], [1.574, 1.549, 14.74], [5.839, 3.578, 15.997], [4.646, 4.213, 19.746], [5.211, 7.425, 19.662], [2.078, 8.148, 17.17], [6.04, 0.18, 14.182], [2.604, 5.934, 23.818], [9.547, 5.489, 16.369], [10.296, 2.432, 23.768], [0.962, 9.573, 20.215], [7.856, 5.928, 23.82], [2.598, 9.433, 23.822], [10.25, 7.685, 21.811], [9.001, 7.681, 23.397], [4.601, 7.04, 17.683], [6.414, 9.429, 22.297], [8.36, 7.098, 15.962], [9.002, 0.678, 23.4], [8.402, 4.968, 17.863], [7.527, 4.176, 22.008], [5.683, 0.389, 18.064], [6.0, 9.418, 20.192], [3.748, 0.681, 23.398], [5.0, 0.68, 21.813], [7.529, 0.677, 22.012], [1.954, 8.326, 15.135], [5.001, 7.679, 21.811], [3.748, 7.682, 23.395], [3.75, 4.182, 23.399], [4.599, 0.371, 19.763], [6.183, 5.692, 20.131], [1.854, 2.319, 17.023], [1.165, 5.934, 22.292], [5.199, 0.114, 15.965], [8.821, 1.009, 15.047], [6.414, 5.928, 22.296], [7.528, 7.681, 22.01], [5.0, 4.18, 21.814], [10.252, 0.681, 21.812], [1.458, 7.166, 19.269], [10.297, 5.933, 23.765], [2.601, 6.251, 17.99], [3.401, 1.288, 12.704], [7.446, 2.53, 16.837], [2.278, 7.685, 22.003], [2.279, 0.684, 22.006], [2.971, 6.502, 15.164], [6.413, 2.427, 22.298], [7.416, 9.687, 18.584], [1.162, 9.434, 22.292], [6.205, 2.672, 20.13], [10.076, 0.483, 19.563], [10.292, 9.434, 23.767], [1.165, 2.433, 22.294], [2.603, 2.433, 23.823], [0.267, 7.619, 14.26], [1.43, 0.116, 18.129], [8.596, 9.85, 20.113], [9.177, 10.105, 17.673], [5.039, 9.429, 23.765], [9.001, 4.178, 23.395], [5.045, 2.429, 23.771], [5.047, 5.933, 23.771], [7.85, 9.43, 23.83], [2.279, 4.183, 22.008], [3.673, 2.159, 19.495], [7.594, 3.39, 18.791], [10.251, 4.179, 21.809], [6.389, 7.326, 16.563], [9.026, 9.441, 15.611], [1.449, 3.812, 15.143], [10.036, 9.018, 11.169], [1.919, 0.57, 13.303], [7.046, 3.218, 12.889], [1.724, 0.598, 16.393], [9.827, 3.372, 16.007], [0.72, 5.855, 12.115], [8.896, 7.076, 12.449], [1.766, 3.343, 10.812], [9.985, 5.204, 14.291], [1.843, 8.889, 18.854], [2.758, 4.243, 18.542], [2.87, 4.057, 13.602], [2.111, 2.622, 18.765], [0.804, 4.804, 10.713], [0.975, 2.224, 19.985], [7.6, 3.43, 14.601], [0.649, 9.849, 15.691], [0.984, 5.458, 16.776], [6.945, 7.742, 18.48], [3.253, 10.203, 16.044], [6.841, 9.325, 16.418]]}, "structure_after_r2SCAN": {"cell_angstrom": [10.5, 10.5, 29.0], "elements": "Si Si O O O O Si Si O Si Si Si O O Si O O O O O Si Si Si O Si Si O O Si Si O Si O O O O O Si Si O O O O O O O O O O O Si O Si O O O Si O O O Si O O O O O O O O Si Si O O O O O Hf Hf Hf O O O Hf O O O O O Hf O Hf O Hf O O O O Hf O O Hf O Hf Hf Hf O O Hf Hf O Hf O O O O O Hf O O O O O Hf Hf Hf O Hf O Hf O O O O O O Hf O O O O O Hf O Hf Gd Gd O Ge Ge Ge O O O O O Ge O O Ge Ge O O O O O O O", "tags": "11101110100010000010101010011111000100001110011001001010010111100110010111211111121212222121212112221222111211222212111221212112221111222222112111111111111111111111111", "positions_angstrom": [[8.428, 2.349, 15.6], [8.093, 1.096, 9.138], [1.712, 5.735, 9.546], [2.651, 1.291, 7.166], [5.344, 5.454, 15.43], [2.275, 9.33, 13.494], [4.075, 0.56, 11.382], [8.625, 1.405, 6.056], [5.329, 3.49, 13.307], [2.862, 2.906, 7.096], [1.826, 6.92, 8.449], [10.411, 3.842, 6.007], [4.867, 7.889, 14.954], [6.499, 3.457, 7.33], [7.624, 4.631, 7.374], [4.256, 3.054, 6.175], [7.015, 5.874, 6.55], [8.949, 10.359, 5.634], [5.608, 0.114, 11.528], [7.37, 8.236, 5.508], [8.558, 8.382, 11.516], [3.783, 0.12, 7.203], [3.239, 3.198, 10.131], [3.461, 9.398, 6.172], [6.713, 0.161, 12.714], [7.291, 8.768, 8.714], [8.755, 1.414, 7.7], [3.883, 1.709, 10.234], [10.116, 6.375, 13.208], [8.172, 3.933, 10.158], [0.524, 0.711, 12.176], [4.296, 6.427, 14.556], [2.096, 7.242, 5.303], [6.136, 8.044, 7.824], [7.091, 1.838, 5.57], [5.395, 3.894, 17.833], [9.135, 4.276, 6.919], [0.604, 6.722, 5.79], [6.324, 7.329, 6.361], [3.176, 3.6, 8.555], [7.482, 1.588, 12.468], [7.79, 9.435, 12.526], [7.525, 2.492, 9.736], [7.843, 4.937, 8.938], [9.776, 2.42, 5.425], [7.651, 8.116, 10.172], [1.706, 8.29, 9.258], [1.421, 3.504, 6.59], [3.222, 7.095, 7.626], [7.53, 4.294, 11.629], [3.409, 7.758, 6.148], [8.639, 8.682, 7.755], [4.074, 4.386, 12.672], [4.869, 7.239, 5.639], [3.22, 9.714, 11.046], [10.0, 7.893, 5.525], [8.78, 8.806, 6.107], [1.216, 0.162, 9.697], [7.026, 10.352, 8.962], [3.343, 9.115, 19.291], [0.026, 0.023, 10.803], [4.423, 5.954, 13.01], [9.775, 4.026, 10.302], [5.224, 0.85, 6.979], [3.758, 9.966, 8.664], [4.624, 1.936, 15.745], [4.131, 4.203, 11.052], [0.204, 5.249, 5.17], [0.657, 6.54, 7.408], [2.479, 9.642, 9.621], [5.748, 2.313, 6.458], [9.236, 0.737, 10.195], [3.504, 5.924, 19.683], [8.624, 1.949, 19.076], [7.564, 2.265, 23.681], [1.467, 1.478, 14.654], [5.697, 3.473, 15.938], [4.376, 4.07, 19.631], [5.02, 7.281, 19.546], [1.938, 8.06, 17.073], [6.002, 0.09, 14.131], [2.314, 5.769, 23.675], [9.347, 5.36, 16.305], [10.006, 2.268, 23.624], [0.689, 9.439, 20.08], [7.566, 5.763, 23.676], [2.308, 9.268, 23.678], [9.96, 7.52, 21.667], [8.711, 7.516, 23.254], [4.412, 6.931, 17.585], [6.124, 9.264, 22.154], [8.153, 6.95, 15.854], [8.712, 0.514, 23.256], [8.169, 4.829, 17.753], [7.237, 4.011, 21.864], [5.487, 0.266, 17.927], [5.768, 9.277, 20.046], [3.458, 0.516, 23.254], [4.71, 0.515, 21.669], [7.239, 0.512, 21.868], [1.864, 8.253, 15.071], [4.711, 7.514, 21.667], [3.458, 7.517, 23.251], [3.46, 4.017, 23.255], [4.405, 0.268, 19.632], [5.951, 5.519, 19.996], [1.666, 2.24, 16.916], [0.875, 5.769, 22.148], [5.053, 0.003, 15.876], [8.66, 0.928, 14.996], [6.124, 5.763, 22.153], [7.238, 7.516, 21.866], [4.71, 4.015, 21.671], [9.962, 0.516, 21.668], [1.226, 7.068, 19.137], [10.007, 5.768, 23.621], [2.385, 6.148, 17.909], [3.413, 1.2, 12.71], [7.274, 2.432, 16.793], [1.988, 7.52, 21.86], [1.989, 0.519, 21.862], [2.76, 6.328, 15.097], [6.123, 2.262, 22.154], [7.208, 9.553, 18.469], [0.872, 9.269, 22.148], [5.911, 2.481, 19.998], [9.824, 0.356, 19.453], [10.002, 9.269, 23.623], [0.875, 2.268, 22.15], [2.313, 2.268, 23.68], [0.169, 7.544, 14.204], [1.251, 0.032, 18.02], [8.354, 9.719, 19.994], [8.98, 9.985, 17.571], [4.749, 9.264, 23.621], [8.711, 4.013, 23.251], [4.755, 2.264, 23.628], [4.757, 5.768, 23.627], [7.56, 9.265, 23.686], [1.989, 4.018, 21.864], [3.418, 2.018, 19.368], [7.353, 3.301, 18.774], [9.961, 4.014, 21.665], [6.206, 7.208, 16.488], [8.875, 9.313, 15.485], [1.31, 3.784, 15.051], [10.011, 8.999, 11.11], [1.895, 0.497, 13.255], [6.995, 3.195, 12.862], [1.57, 0.517, 16.297], [9.679, 3.284, 15.955], [0.672, 5.806, 12.083], [8.845, 7.025, 12.372], [1.74, 3.295, 10.76], [9.856, 5.114, 14.207], [1.644, 8.8, 18.749], [2.5, 4.138, 18.478], [2.776, 3.952, 13.476], [1.854, 2.507, 18.667], [0.802, 4.77, 10.684], [0.693, 2.098, 19.866], [7.486, 3.375, 14.581], [0.522, 9.75, 15.57], [0.767, 5.389, 16.722], [6.757, 7.602, 18.375], [3.11, 10.12, 15.938], [6.656, 9.18, 16.327]]}, "run_times": ["melt and quench of 2 cells with the learned potential PET-MAD, 64 runs (167 atoms): 2,115 to 6,260 s each on 4 vCPUs (AMD EPYC, Intel Xeon).", "r²SCAN relaxation in VASP, 127 runs (167 atoms): 898 to 16,058 s each on 16 vCPUs (AMD EPYC, Intel Xeon).", "HSE06 single point in VASP, 4 runs (167 atoms): 1,691 to 2,529 s each on 16 vCPUs (AMD EPYC).", "r²SCAN relaxation in VASP, with no result as it passed its time limit: 24,004 s on 16 vCPUs (AMD EPYC)."]}